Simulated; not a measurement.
{"formula": "Ca4Al2Si2O11", "space_group": "C2", "property": "spin–orbit splittings at the band edges", "method": {"name": "r²SCAN with spin–orbit coupling", "program": "dft", "known_error": "In our tests on 11 semiconductors with no atom heavier than tellurium, r²SCAN's split-off energies were typically 5% under the measured ones (in Carrier and Wei, arXiv:cond-mat/0403409), while its gaps are usually too narrow, and its spin splittings have had only one test against measurement (Sakano et al., arXiv:1205.3005)."}, "notes": ["The bands, and so the gap, were made self-consistent with spin–orbit coupling, with no atom moved.", "Coordinates of k are in the reciprocal axes of the conventional cell.", "The remaining notes are on the crystal's structure and ground state.", "The gap in r²SCAN is typically 20 to 30% too narrow, by our tests."], "structure": {"cell": {"a": 9.146, "b": 5.206, "c": 9.126, "beta": 109.53}, "sites": [["Ca", "2a", 0, 0, 0], ["Ca", "2b", 0, 0.5685, 0.5], ["Ca", "4c", 0.2382, 0.5062, 0.2215], ["Al", "4c", 0.1277, 0.507, 0.8793], ["Si", "4c", 0.1095, 0.0158, 0.3389], ["O", "2a", 0, 0.5335, 0], ["O", "4c", 0.0163, 0.7932, 0.7536], ["O", "4c", 0.0203, 0.2895, 0.2811], ["O", "4c", 0.1662, 0.9541, 0.5194], ["O", "4c", 0.2248, 0.225, 0.9906], ["O", "4c", 0.2483, 0.9958, 0.2623]], "relaxed_in": "r²SCAN", "starting_structure": "a calculated one from the Materials Cloud three-dimensional crystals database, as copied in the data set Massive Atomic Diversity"}, "values": {"r²SCAN_gap_without_the_coupling_eV": 5.57, "r²SCAN_gap_with_the_coupling_eV": 5.57, "valence_top_at": "near k = (0, 0.08, 0.5)", "conduction_bottom_at": "Γ", "valence_spin_splitting_meV": 4, "conduction_spin_splitting_meV": 0, "conduction_spin_splitting_coefficient_α_eV_Å": "under 0.05"}, "ground_state": {"method": "r²SCAN", "program": "dft", "energy_above_hull_meV_per_atom": 34, "magnetic_order": "none"}, "notes_on_the_results": {"notes": ["Without the coupling, neither edge is a threefold level that lies clear of the other bands, so no split-off energy is given.", "Spins at the valence edge: the band's two branches lie 4.4 meV apart. The edge lies 0.101 Å⁻¹ from the zone-boundary point k = (0, 0, 0.5), where time reversal makes them meet, and 13 meV higher than the band there. That is more than the splitting, so the edge has been moved by something else, and no Rashba coefficient describes it. Close to that point the band's branches part by 2αk, with α of 0.06 eV Å across [1 0 2] and next to nothing along it, which doesn't count as the edge's.", "Spins at the conduction edge: the band's two branches lie within 1 meV of each other. Near Γ they have no splitting that is linear in k, or one with a coefficient under 0.05 eV Å."]}, "run_times": {"this_property": ["r²SCAN+SOC single point with band energies (19 atoms, 64 k-points, with a search for the band edges): 5.7 min on 16 vCPUs (Intel Xeon)."]}}